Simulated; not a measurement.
{"step": "CHCHCHCHCCHC* + O* → CCHCHCHCCHC* + OH*", "face": "Ni(111)", "about": "Part of a network of reactions for the thermal atomic layer deposition of Ni on itself. The slab was cut from the crystal at rev-vdW-DF2's lattice (a = 3.497 Å), and is 6.1 Å thick, with its lowest 50% of atoms held. It's a magnet in rev-vdW-DF2, with up to 0.7 μB on an atom, and the learned potentials that proposed its structures take no spin. In rev-vdW-DF2's tests of this slab with Cl, CO and an adatom, a finer k-mesh than the energies' moved an energy of adsorption by up to 0.01 eV (0.8%), a wider cell (where the site was the same) by 0.007 eV (0.4%), and more held layers by 0.01 eV (0.6%), where the percentages are of those energies' mean size. r²SCAN+rVV10 makes the clean slab a stronger magnet than rev-vdW-DF2 does (0.81 μB an atom against 0.65), and can stand apart on it: counted from CH₄ and H₂, it puts a C atom 0.48 eV higher, against at most 0.13 on the pure metals without spin.", "method": "Plane-wave PAW DFT in our DFT code. rev-vdW-DF2 made the structures and vibrations, from starts that learned potentials proposed, and r²SCAN+rVV10, optB88-vdW and RPBE are single points on those structures. optB88-vdW is close kin to rev-vdW-DF2, so their agreement shows little, and RPBE has no dispersion, so it binds large fragments too weakly. A star marks what is adsorbed. Each fragment is alone in its cell on a clean face, where a film that grows is crowded and rough. Energies are electronic, with no zero-point energy unless they say so. The slab is Ni64, with its lowest 32 atoms held, in a cell of 0.85 nm² by 22.5 Å, with a dipole correction. Its k-mesh is 2×2 shifted for structures and 3×3 shifted for energies, which are extrapolated from a Gaussian smearing of 0.2 eV. Each energy had a search for lower electronic states. rev-vdW-DF2's also tested for a magnet, and the other methods have spin only where it found one. Wavenumbers are with the slab held still, so by the reduced mass the stretch of a bond to one of its atoms is too low, by up to about half where that atom is much the lighter. Reactants and products are each at their lowest found, and apart, from runs that aren't among those timed here. Atoms count as bonded within 1.22 times the sum of their covalent radii plus 0.1 Å, and hollows of different stacking aren't told apart.", "search": "The learned potential PET-MAD began 18 scans and 40 guesses with the bonds half made, and refined the lowest, which it also tried at 24 other places. Another learned potential climbed from 32 copies of the lowest tops. DFT tried 3 of the lowest paths, and a lower one may exist. Moves between sites and conformers are taken to be faster than the step. One calculator jumped between all these structures, which is the likely cause of any warning on its trajectory's energy.", "known_errors": ["Against 15 barriers of small molecules on Ru, Rh, Ir and NiAl, derived from measurements (three are those of functionals that match molecular beams, one of them RPBE), the mean absolute error was 0.41 eV (46% of the mean size) in rev-vdW-DF2, 0.50 (55%) in r²SCAN+rVV10, 0.35 (39%) in optB88-vdW and 0.16 (18%) in RPBE. On average rev-vdW-DF2 put the 7 from the gas 0.56 eV (77%) too low, the 5 splittings on the surface 0.29 eV (31%) too low and the 3 recombinations 0.28 eV (22%) too high. In rev-vdW-DF2, 29 differences between them of over 0.2 eV (0.87 on average) were 58% off, and 86% had the right sign. So rev-vdW-DF2 missed our pass mark (0.2 eV and 25%, with differences under 50% off and 85% right in sign). RPBE met it. Trends between faces are barely tested. No measured case had a halogen, a precursor or a large ligand, or was on Mo or a silicide.", "A random 162 steps were searched again on PET-MAD alone, about three times as hard and from another seed. In rev-vdW-DF2 its top was over 0.1 eV lower (about 14% of a typical barrier) in 24, and that much higher in 11. Only 10 of the lower ones were converged saddles that lead to the products, and those were at most 0.5 eV lower.", "As a test of the program alone, VASP made r²SCAN+rVV10 single points on the same structures for 1099 steps of smaller fragments without spin. Its barriers differed from our DFT code's by a mean 0.004 eV (0.6% of their mean size), and by at most 0.03."], "outcome": "The top is a saddle that was converged on DFT's forces, with a negative curvature along its mode. DFT relaxations from its two sides gave the structures before and after it. Those could stop at 0.05 eV/Å, so either may be a shelf and no true minimum.", "top_above_the_reactants_eV": {"rev-vdW-DF2": 1.21, "r²SCAN+rVV10": 1.12, "optB88-vdW": 1.23, "RPBE": 1.22, "range": "0.11 eV, 9% of their mean size (0.11 eV without RPBE)"}, "reaction_energy_eV": {"rev-vdW-DF2": 0.13, "r²SCAN+rVV10": -0.05, "optB88-vdW": 0.09, "RPBE": 0.09, "range": "0.18 eV, of values near zero (0.18 eV without RPBE)", "signs": "differ"}, "rates": {"about": "By transition-state theory, at kT/h over the highest in free energy of the top and the two sides, with no tunnelling, diffusion or count of equivalent paths. Where two fragments meet, a constant is per site, and is to be multiplied by both coverages. The adsorbate's atoms vibrate harmonically on a rigid slab, with imaginary modes and those under 50 cm⁻¹ raised to that, which understates the entropy of what is loosely bound.", "°C": [200, 300, 400], "forward": {"rev-vdW-DF2_zero_point_change_to_the_top_eV": -0.13, "rev-vdW-DF2_prefactor_over_the_top_at_300_°C_per_s": "1.4e+13", "log10_rate_constant_per_s": {"rev-vdW-DF2": [1.6, 3.7, 5.1], "r²SCAN+rVV10": [2.5, 4.4, 5.8], "optB88-vdW": [1.4, 3.5, 5.0], "RPBE": [1.5, 3.6, 5.0], "range": [1.1, 0.9, 0.8], "range_without_RPBE": [1.1, 0.9, 0.8]}}, "backward": {"rev-vdW-DF2_zero_point_change_to_the_top_eV": -0.15, "rev-vdW-DF2_prefactor_over_the_top_at_300_°C_per_s": "6.0e+12", "log10_rate_constant_per_s": {"rev-vdW-DF2": [2.8, 4.6, 5.8], "r²SCAN+rVV10": [1.8, 3.8, 5.1], "optB88-vdW": [2.1, 4.0, 5.3], "RPBE": [2.3, 4.1, 5.4], "range": [1.0, 0.8, 0.7], "range_without_RPBE": [1.0, 0.8, 0.7]}}}, "in_rev-vdW-DF2": {"apart": {"CHCHCHCHCCHC*": "C to 3 Ni (×3); C to 1 Ni (×4)", "O*": "O to 3 Ni", "CCHCHCHCCHC*": "C to 3 Ni (×3); C to 1 Ni (×3)", "OH*": "O to 3 Ni"}, "along_the_path": {"before": {"eV_against_the_top_on_the_structures_mesh": -0.9, "parting_C11–H12_Å": 1.1, "forming_H12–O13_Å": 2.25, "bonded": "C to 3 Ni (×3); C to 1 Ni (×4); O to 3 Ni"}, "top": {"eV_against_the_top_on_the_structures_mesh": 0.0, "parting_C11–H12_Å": 1.41, "forming_H12–O13_Å": 1.28, "bonded": "C to 3 Ni (×3); C to 1 Ni (×3); O to 3 Ni"}, "after": {"eV_against_the_top_on_the_structures_mesh": -0.77, "parting_C11–H12_Å": 2.67, "forming_H12–O13_Å": 0.98, "bonded": "C to 3 Ni (×3); C to 1 Ni (×3); O to 2 Ni"}}, "at_the_top": {"bonds_to_the_slab_Å": {"C1–Ni(s)": [1.81, 1.82, 1.96], "C2–Ni(s)": [2.07], "C4–Ni(s)": [1.92, 2.09, 2.25], "C5–Ni(s)": [2.05], "C9–Ni(s)": [2.03], "C11–Ni(s)": [1.88, 1.93, 2.01], "O13–Ni(s)": [1.86, 1.88, 2.18]}, "own_bonds_Å": {"C1–C2": 1.41, "C2–C4": 1.44, "C4–C5": 1.44, "C5–C7": 1.42, "C7–C9": 1.44, "C9–C11": 1.42}, "bader_charge_e": -1.78, "bader_charges_e": {"C1": -0.43, "C2": -0.06, "C4": -0.24, "C5": -0.09, "C7": -0.06, "C9": -0.08, "C11": -0.5, "O13": -0.94}, "work_function_eV": {"clean": 5.33, "with_it": 4.45}, "d_band_centre_of_the_bonded_atoms_when_clean_eV": -1.46, "moment_of_the_cell_μB": {"clean": 41.45, "with_it": 38.51}, "largest_move_of_a_slab_atom_Å": 0.28, "wavenumbers_cm-1": "1610i 137 165 191 247 294 309 373 381 415 418 448 466 478 491 517 552 611 752 779 797 817 887 922 963 1044 1118 1141 1163 1206 1291 1304 1356 1378 1409 2997 3019 3028 3069", "structure_Å": "C1 0.00 0.00 1.19; C2 -0.89 0.70 2.04; H3 -1.43 0.21 2.86; C4 -1.19 2.04 1.63; C5 -2.33 2.75 2.16; H6 -3.11 2.20 2.69; C7 -2.34 4.17 2.25; H8 -3.20 4.65 2.73; C9 -1.14 4.94 2.05; H10 -1.06 5.90 2.57; C11 -0.02 4.38 1.38; H12 1.36 4.37 1.68; O13 2.57 4.15 1.35; Ni(s) -0.05 -1.44 0.09; Ni(s) -1.41 0.71 0.03; Ni(s) 1.21 0.71 0.03; Ni(s) -2.63 2.88 0.13; Ni(s) -0.10 2.86 0.28; Ni(s) -1.35 5.09 0.04; Ni(s) 1.14 5.11 0.01; Ni(s) 2.43 2.81 0.06; Ni(s) 3.65 5.04 0.10"}}, "run_times": ["a search for a fragment's poses with the learned potential PET-MAD (76 atoms): 714 s on 16 vCPUs (AMD EPYC).", "a search for a step's saddles with the learned potential PET-MAD (77 atoms): 1,310 s on 16 vCPUs (Intel Xeon).", "rev-vdW-DF2 search for a saddle and its ends in our DFT code, with the learned potential PET-MAD choosing the steps (77 atoms): 1,622 s on 16 vCPUs (Intel Xeon).", "rev-vdW-DF2 relaxation of a slab in our DFT code (64 atoms): 78 s on 16 vCPUs (AMD EPYC).", "rev-vdW-DF2 single point on a slab in our DFT code, with a search for lower electronic states, 3 runs (64 to 77 atoms): 132 to 168 s each on 16 vCPUs (AMD EPYC, Intel Xeon).", "r²SCAN+rVV10 single point on a slab in our DFT code, with a search for lower electronic states, 2 runs (64 to 77 atoms): 447 to 550 s each on 16 vCPUs (AMD EPYC, Intel Xeon).", "optB88-vdW single point on a slab in our DFT code, with a search for lower electronic states, 2 runs (64 to 77 atoms): 158 to 400 s each on 16 vCPUs (AMD EPYC, Intel Xeon).", "RPBE single point on a slab in our DFT code, with a search for lower electronic states, 2 runs (64 to 77 atoms): 187 to 316 s each on 16 vCPUs (AMD EPYC, Intel Xeon).", "searches for saddles and their ends with a learned potential, and not DFT (77 atoms): 9 s on one shared H100.", "rev-vdW-DF2 force constants of an adsorbate by finite differences in our DFT code, 3 runs (77 atoms): 479 to 737 s each on 16 vCPUs (AMD EPYC, Intel Xeon)."]}